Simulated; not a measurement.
{"formula": "Ag2IF·H2O", "space_group": "P2_1", "property": "band gap", "method": {"name": "HSE06, without phonons or spin–orbit coupling, but for the values that name the coupling", "program": "dft", "known_error": "In our tests on 80 compounds of Cu or Ag, HSE06 missed the measured gap by 0.35 eV on average, and was usually too narrow."}, "notes": ["The change that spin–orbit coupling makes to the gap is from HSE06 made self-consistent with it."], "caution": "The crystal's structure or ground state is in some doubt; see the notes after the results.", "structure": {"cell": {"a": 4.644, "b": 7.849, "c": 6.063, "beta": 97.61}, "sites": [["Ag", "2a", 0.0061, 0, 0.2868], ["Ag", "2a", 0.1017, 0.6342, 0.3007], ["O", "2a", 0.2345, 0.9861, 0.9726], ["H", "2a", 0.2818, 0.8639, 0.9545], ["H", "2a", 0.4196, 1.0525, 0.9953], ["I", "2a", 0.3369, 0.2991, 0.4769], ["F", "2a", 0.3086, 0.6642, -0.0289]], "relaxed_in": "r²SCAN+rVV10", "starting_structure": "a calculated one from the Materials Project"}, "values": {"band_gap_eV": 2.24, "gap_type": "direct", "valence_top_at": "Γ", "conduction_bottom_at": "Γ", "least_direct_gap_eV": 2.24, "band_gap_with_spin_orbit_eV": 2.13, "least_direct_gap_with_spin_orbit_eV": 2.13}, "ground_state": {"method": "r²SCAN+rVV10", "program": "dft", "energy_above_hull_meV_per_atom": 0, "band_gap_eV": 1.48, "band_gap_with_spin_orbit_eV": 1.41, "magnetic_order": "none"}, "notes_on_the_results": {"notes": ["The remaining notes are on the crystal's structure and ground state.", "The crystal's relaxation moved far from the starting structure.", "The crystal's strongest bonds, judged by their lengths, formed layers before its relaxation, and now form a three-dimensional network."]}, "run_times": {"this_property": ["HSE06 single point with band energies, 2 runs (14 atoms): 19 s (20 k-points, bands at 1 k-point) and 47 s (72 k-points, bands at 3 k-points) on 16 vCPUs (AMD EPYC).", "HSE06+SOC single point with band energies (14 atoms, 20 k-points, bands at 1 k-point): 6.7 min on 16 vCPUs (Intel Xeon).", "Together these used 2.1 vCPU-hours."]}}